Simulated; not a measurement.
{"formula": "Sr4PI5", "space_group": "C2/m", "property": "relaxed structure and formation energy", "method": {"name": "r²SCAN+rVV10", "program": "our DFT code"}, "notes": ["A learned potential took the relaxation's first steps, and DFT finished it. No distortion of lower symmetry was looked for, except any that an order of spins or orbitals brings, so the crystal may be unstable against one.", "The values with spin–orbit coupling rest on a further run, with no atom moved. All the others leave it out. In our tests on six compounds, our DFT code and VASP differed by 0.01 eV per atom on average in the coupling's effect on the formation energy.", "The hull is built from a list of measured and predicted phases of these elements, in the same method. Most of those were relaxed by a learned potential and then loosely by DFT, which in a few left the potential's cell as it was.", "A label such as Sr1 counts that element's sites, in the structure's order.", "Our list of phases has no other structure of this formula, so none was compared.", "The gap of a halide in r²SCAN+rVV10 is typically 25 to 35% too narrow, by our tests."], "structure": {"cell": {"a": 20.077, "b": 4.588, "c": 9.047, "beta": 104.68}, "sites": [["Sr", "4i", 0.1554, 0, 0.0903], ["Sr", "4i", 0.4977, 0, 0.7731], ["P", "2a", 0, 0, 0], ["I", "2c", 0, 0, 0.5], ["I", "4i", 0.3304, 0, 0.1668], ["I", "4i", 0.3293, 0, 0.6502]], "relaxed_in": "r²SCAN+rVV10", "before_relaxation": {"source": "a calculated one from the Open Quantum Materials Database", "space_group": "C2/m", "cell": {"a": 20.42, "b": 4.623, "c": 9.278, "beta": 103.99}, "sites": [["Sr", "4i", 0.153, 0, 0.0876], ["Sr", "4i", 0.4991, 0, 0.7757], ["P", "2a", 0, 0, 0], ["I", "2c", 0, 0, 0.5], ["I", "4i", 0.3299, 0, 0.1601], ["I", "4i", 0.333, 0, 0.6599]]}}, "values": {"formation_energy_eV_per_atom": -1.841, "energy_above_hull_meV_per_atom": 13, "cohesive_energy_eV_per_atom": 3.7, "band_gap_eV": 2.3, "gap_is_direct": false, "least_direct_gap_eV": 2.33, "density_g_per_cm3": 4.19, "volume_Å3_per_atom": 40.3, "magnetic_order": "none", "formation_energy_with_spin_orbit_eV_per_atom": -1.827, "band_gap_with_spin_orbit_eV": 2.29, "least_direct_gap_with_spin_orbit_eV": 2.32, "dimensions_of_bonding": 3, "is_polar": false, "nearest_neighbours_Å": {"Sr–P": 3.02, "Sr–I": 3.24}, "neighbours": {"Sr1": "1 P at 3.02 Å and 5 I (2 at 3.24, 2 at 3.33 and 1 at 3.40 Å) [SrPI₅ octahedron, angles 83 to 96°]", "Sr2": "2 P at 3.07 Å and 4 I (1 at 3.28, 1 at 3.35 and 2 at 3.38 Å) [SrP₂I₄ octahedron, angles 85 to 97°]", "P": "6 Sr (2 at 3.02 and 4 at 3.07 Å)", "I1": "4 Sr at 3.38 Å", "I2": "4 Sr (2 at 3.33, 1 at 3.35 and 1 at 3.40 Å)", "I3": "3 Sr (2 at 3.24 and 1 at 3.28 Å)"}, "lowest_mixture_of_other_formulas": [{"formula": "Sr3PI3", "space_group": "I4_132", "share_of_atoms": 0.7, "formation_energy_eV_per_atom": -1.815, "structure_is_by_analogy": true}, {"formula": "SrI2", "space_group": "Pnma", "share_of_atoms": 0.3, "formation_energy_eV_per_atom": -1.944, "structure_is_from": "the Materials Project"}], "energy_above_that_mixture_meV_per_atom": 13}, "notes_on_the_results": {"notes": ["Through its 1 P and 5 I, Sr1 shares edges with 8 Sr, and corners with 2 Sr (Sr–P/I–Sr 178 to 180°). Through its 2 P and 4 I, Sr2 shares edges with 8 Sr, and corners with 5 Sr (Sr–P/I–Sr 178 to 180°).", "The formation energy is relative to fcc Sr (ferromagnetic in r²SCAN+rVV10, unlike the real metal; the moments lower that metal by about 8 meV per Sr atom), black P (measured enthalpies usually start from red P or else from white P, which lies higher) and solid I₂.", "The relaxed crystal is itself among the listed phases, one from OQMD.", "No moments survive from a start with parallel spins.", "The band gap is indirect, from Γ to the zone-boundary point k = (0.5, 0.5, 0). The least direct gap lies at the zone-boundary point k = (1, 0, 0). Here k is in the reciprocal axes of the conventional cell."], "on_the_method": {"known_error": "On compounds with a large volume per atom in our tests, it missed measured formation enthalpies by 0.06 eV per atom and volumes by 1.7% on average. Its competing phases and elements may have used any of our builds. Put on one zero, their energies agreed within 0.13 meV per atom in nine of ten, but about one magnetic run in fifty ended in another state."}}, "run_times": {"relaxation_and_ground_state": ["The learned potential PET-MAD, first guess at the structure, which DFT may not use (10 atoms): 10 s on 4 vCPUs (AMD EPYC).", "Our DFT code, r²SCAN+rVV10 single point, 2 runs (10 atoms): 8 s (25 k-points) and 17 s (24 k-points, spin-polarised) on 4 vCPUs (AMD EPYC).", "Our DFT code, r²SCAN+rVV10 relaxation, 2 runs (10 atoms): 7 s (24 k-points, 6 steps) and 8 s (96 k-points, 2 steps) on 16 vCPUs (AMD EPYC).", "Our DFT code, r²SCAN+rVV10 single point with band energies, 2 runs (10 atoms, 24 k-points): 10 s (bands at 44 k-points) and 26 s (bands at 74 k-points) on 16 vCPUs.", "Our DFT code, r²SCAN+rVV10+SOC single point with band energies (10 atoms, 25 k-points, bands at 11 k-points): 10 s on 16 vCPUs (AMD EPYC).", "Together these used 19 vCPU-minutes."]}}